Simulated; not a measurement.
{"formula": "Ce2BiSbTe2", "space_group": "P-4m2", "property": "band gap", "method": {"name": "HSE06, without phonons or spin–orbit coupling", "program": "dft", "known_error": "In our tests HSE06 left no gap in two magnets that are measured to have one of about 1 eV or more."}, "notes": ["The calculation keeps the crystal's symmetry, so it could miss a gap that needs orbitals or charges to order, or atoms to pair.", "The remaining notes are on the crystal's structure and ground state.", "r²SCAN leaves the 4f electron of trivalent Ce at the Fermi level, which can make an insulator a metal. A partly filled 4f shell has several states in r²SCAN, and a calculation can end in one that is up to 0.1 eV per atom above the lowest.", "r²SCAN+rVV10 can give a metal moments that are too large, or that the real one lacks, and can choose the wrong order."], "caution": "The crystal's structure or ground state is in some doubt; see the notes after the results.", "values": {"band_gap_eV": 0.0}, "structure": {"cell": {"a": 4.412, "c": 9.504}, "sites": [["Ce", "2g", 0, 0.5, 0.282], ["Bi", "1a", 0, 0, 0], ["Sb", "1b", 0.5, 0.5, 0], ["Te", "2g", 0, 0.5, 0.629]], "relaxed_in": "r²SCAN+rVV10", "starting_structure": "a calculated one from the Open Quantum Materials Database"}, "ground_state": {"method": "r²SCAN+rVV10", "program": "dft", "energy_above_hull_meV_per_atom": 0, "band_gap_eV": 0.0, "band_gap_with_spin_orbit_eV": 0.0, "magnetic_order": "antiferromagnetic", "kind_of_order_is_decided_in_this_method": false}, "notes_on_the_results": {"notes": ["The remaining notes are on the crystal's structure and ground state.", "The magnetic order is undecided, since the states that were compared may fill their orbitals differently.", "Spin–orbit coupling takes the ground state's density of states at the Fermi level from 0.49 to 0.35 per eV per atom."]}, "run_times": {"this_property": ["HSE06 single point with band energies, 2 runs (24 atoms, 8 k-points, bands at 8 k-points, spin-polarised): 23 to 44 min each on 32 vCPUs (Intel Xeon).", "PBEsol+U single point, 2 runs (24 atoms, 4 k-points, spin-polarised): 57 s to 2.1 min each on 4 vCPUs (Intel Xeon).", "PBEsol+U search for the lowest filling of the orbitals (24 atoms, 4 k-points, spin-polarised, light settings): 3.0 min on 4 vCPUs (Intel Xeon).", "Together these used 36 vCPU-hours."]}}